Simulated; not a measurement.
{"formula": "Sr4GaAl3", "space_group": "Pmm2", "property": "electric field gradients and quadrupole couplings", "method": {"name": "r²SCAN", "program": "dft", "known_error": "In our tests on 74 crystals, 83 quadrupole couplings of various elements lay typically 10% from the measured ones, and within 25% four times in five, though small ones can be far off."}, "notes": ["The gradients are for atoms at rest. Vzz is the tensor's principal value of largest size. A coupling is the size of eQVzz/h, for the isotope's tabulated quadrupole moment Q (Stone, IAEA, INDC(NDS)-0833, 2021). A site's number counts its element's sites in the structure's order."], "caution": "Some of these results are doubtful; see the notes after them.", "values": {"sites": {"Sr1": {"Vzz_1e21_V_per_m2": -0.34, "asymmetry": 0.94, "isotope": "87Sr", "quadrupole_coupling_size_MHz": 2.53, "highest_NQR_line_MHz": 0.389}, "Sr2": {"Vzz_1e21_V_per_m2": -0.05, "asymmetry": 0.53, "isotope": "87Sr", "quadrupole_coupling_size_MHz": 0.405, "highest_NQR_line_MHz": 0.066}, "Sr3": {"Vzz_1e21_V_per_m2": -0.39, "asymmetry": 0.8, "isotope": "87Sr", "quadrupole_coupling_size_MHz": 2.91, "highest_NQR_line_MHz": 0.459}, "Sr4": {"Vzz_1e21_V_per_m2": 0.59, "asymmetry": 0.33, "isotope": "87Sr", "quadrupole_coupling_size_MHz": 4.35, "highest_NQR_line_MHz": 0.718}, "Ga": {"Vzz_1e21_V_per_m2": -4.19, "asymmetry": 0.39, "isotope": "69Ga", "quadrupole_coupling_size_MHz": 17.3, "highest_NQR_line_MHz": 8.88}, "Al1": {"Vzz_1e21_V_per_m2": -1.62, "asymmetry": 0.24, "Vzz_axis": "along a", "isotope": "27Al", "quadrupole_coupling_size_MHz": 5.74, "highest_NQR_line_MHz": 1.7}, "Al2": {"Vzz_1e21_V_per_m2": -1.3, "asymmetry": 0.38, "Vzz_axis": "along a", "isotope": "27Al", "quadrupole_coupling_size_MHz": 4.61, "highest_NQR_line_MHz": 1.34}, "Al3": {"Vzz_1e21_V_per_m2": -1.47, "asymmetry": 0.41, "Vzz_axis": "along a", "isotope": "27Al", "quadrupole_coupling_size_MHz": 5.22, "highest_NQR_line_MHz": 1.52}}}, "structure": {"cell": {"a": 4.518, "b": 4.916, "c": 11.941}, "sites": [["Sr", "1a", 0, 0, 0], ["Sr", "1b", 0, 0.5, 0.4924], ["Sr", "1c", 0.5, 0, 0.7115], ["Sr", "1d", 0.5, 0.5, 0.2127], ["Ga", "1a", 0, 0, 0.2962], ["Al", "1b", 0, 0.5, 0.7973], ["Al", "1c", 0.5, 0, 0.4059], ["Al", "1d", 0.5, 0.5, 0.9129]], "relaxed_in": "r²SCAN", "starting_structure": "a calculated one from the Alexandria database"}, "ground_state": {"method": "r²SCAN", "program": "dft", "energy_above_hull_meV_per_atom": 40, "magnetic_order": "none"}, "notes_on_the_results": {"notes": ["By Löwdin's projections, Al1's p orbital along the axis of Vzz holds 0.78 electrons, and the two across it 0.83 each on average; Al2's p orbital along the axis of Vzz holds 0.73 electrons, and the two across it 0.81 each on average; Al3's p orbital along the axis of Vzz holds 0.78 electrons, and the two across it 0.84 each on average. These counts move charge from anions to cations, so they compare only between sites with like neighbours, and to about 0.03 electron. In our tests an imbalance of under 0.2 electron followed the gradient poorly.", "At Sr1, Sr2, Sr3, Sr4 and Ga, a coarser mesh of k-points may change the gradient by up to a quarter, or by 0.04 × 10²¹ V/m² where it is small.", "Where the asymmetry is near 1, Vzz's sign and axis say little."]}, "run_times": {"this_property": ["r²SCAN single point with electric field gradients, 2 runs (8 atoms): 14 s (720 k-points) and 19 s (1,440 k-points) on 16 vCPUs (AMD EPYC).", "r²SCAN single point (8 atoms, 336 k-points): 33 s on 4 vCPUs (AMD EPYC).", "Together these used 11 vCPU-minutes."]}}